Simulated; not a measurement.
{"formula": "Ag2ZnGeTe4", "space_group": "I-4", "property": "spin–orbit splittings at the band edges", "method": {"name": "r²SCAN with spin–orbit coupling", "program": "dft", "known_error": "In our tests on 11 semiconductors with no atom heavier than tellurium, r²SCAN's split-off energies were typically 5% under the measured ones (in Carrier and Wei, arXiv:cond-mat/0403409), while its gaps are usually too narrow, and its spin splittings have had only one test against measurement (Sakano et al., arXiv:1205.3005)."}, "notes": ["The bands, and so the gap, were made self-consistent with spin–orbit coupling, with no atom moved.", "Coordinates of k are in the reciprocal axes of the conventional cell.", "The remaining notes are on the crystal's structure and ground state.", "The ground state's two gaps alone don't show whether spin–orbit coupling has inverted the bands.", "r²SCAN+rVV10 puts Cu's and Ag's filled d levels too high, so such a compound's gap is typically 0.6 to 1.1 eV too narrow, and can close.", "With spin–orbit coupling a gap in r²SCAN+rVV10 is usually too narrow, unless the bands are inverted, so it needn't be nearer the real one than the gap without."], "caution": "Some of these results are doubtful; see the notes after them.", "structure": {"cell": {"a": 6.32, "c": 12.007}, "sites": [["Ag", "2a", 0, 0, 0], ["Ag", "2c", 0, 0.5, 0.25], ["Zn", "2b", 0, 0, 0.5], ["Ge", "2d", 0, 0.5, 0.75], ["Te", "8g", 0.2305, 0.2535, 0.6242]], "relaxed_in": "r²SCAN+rVV10", "starting_structure": "a calculated one, made by putting other elements into a structure from the Materials Project or the Crystallography Open Database and relaxing it with the learned potential PET-OMat"}, "values": {"r²SCAN_gap_without_the_coupling_eV": 0.44, "r²SCAN_gap_with_the_coupling_eV": 0.27, "valence_top_at": "near k = (0.01, 0, 0)", "conduction_bottom_at": "Γ", "valence_spin_splitting_meV": 9, "valence_spin_splitting_coefficient_α_eV_Å": 0.42, "conduction_spin_splitting_meV": 0, "conduction_spin_splitting_coefficient_α_eV_Å": 0.13}, "ground_state": {"method": "r²SCAN+rVV10", "program": "dft", "energy_above_hull_meV_per_atom": 0, "magnetic_order": "none"}, "notes_on_the_results": {"notes": ["In so narrow a gap the coupling may have inverted the bands, which this calculation doesn't check.", "r²SCAN's gap with the coupling, 0.27 eV, is well under HSE06's with spin–orbit coupling, 0.68, which can make the spin splittings many times too large.", "Without the coupling, the valence edge at Γ has three levels within 160 meV. With it, the second pair of levels there lies 111 meV lower than the first, and the third 747 meV lower. The closest fit to one threefold level has a split-off energy of 680 meV. That doesn't count as a value, since the coupling may have carried them past the other edge.", "Without the coupling, the conduction edge isn't a threefold level that lies clear of the other bands, so it gets no split-off energy.", "Spins at the valence edge: the band's two branches lie 9.2 meV apart. The edge lies 0.010 Å⁻¹ from Γ, where time reversal makes them meet, and 2.0 meV higher than the band there. Near Γ they part by 2αk, with a linear coefficient α of 0.42 eV Å across [0 0 1] and next to nothing along it. The spins turn the opposite way to k as k goes round the point, in Dresselhaus's pattern. Their component along any one axis makes up at most 50% of their squared length, with each direction of k weighted by its splitting squared.", "Spins at the conduction edge: the band's two branches lie within 1 meV of each other. Near Γ they part by 2αk, with a linear coefficient α of 0.13 eV Å across [0 0 1] and next to nothing along it. The spins turn the opposite way to k as k goes round the point, in Dresselhaus's pattern. Their component along any one axis makes up at most 50% of their squared length, with each direction of k weighted by its splitting squared."]}, "run_times": {"this_property": ["r²SCAN single point, 2 runs (8 atoms): 5 s (36 k-points) and 10 s (147 k-points) on 4 vCPUs (AMD EPYC).", "r²SCAN single point with band energies, 2 runs (8 atoms, 5×5×5 k-mesh): 12 s (bands at 3 k-points) and 55 s (bands at 80 k-points) on 4 vCPUs.", "r²SCAN+SOC single point with band energies (8 atoms, 75 k-points, with a search for the band edges): 1.7 min on 16 vCPUs (AMD EPYC).", "Together these used 33 vCPU-minutes."]}}